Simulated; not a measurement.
{"formula": "Na3AlF6", "space_group": "P2_1/c", "property": "relaxed structure and ground state", "method": {"name": "vdW-DF3-opt2", "program": "VASP 6.6.1", "in_general": "The crystal is relaxed with density functional theory in VASP, a plane-wave PAW code, using vdW-DF3-opt2, a nonlocal van der Waals functional, with spin. DFT starts from a learned potential's guess (PET-MAD or PET-OMat) where that lies near the starting structure, and from the starting structure too where the guess goes far. A few collinear magnetic orders are tried wherever a moment survives, and the relaxation keeps the starting symmetry unless such an order lowers it. All this is at 0 K, for perfectly ordered crystals, without zero-point energy, spin–orbit coupling or a Hubbard U. VASP gives the energies, forces and stresses, and our own optimiser moves the atoms and the cell, with the stress corrected for the finite cutoff."}, "structure": {"cell": {"a": 5.391, "b": 5.616, "c": 9.424, "beta": 124.57}, "sites": [["Na", "2a", 0, 0, 0], ["Na", "4e", 0.2294, 0.0574, 0.7466], ["Al", "2d", 0.5, 0, 0.5], ["F", "4e", 0.1757, 0.175, 0.4506], ["F", "4e", 0.2684, 0.73, 0.4326], ["F", "4e", 0.3908, 0.0488, 0.2798]], "relaxed_in": "vdW-DF3-opt2", "starting_structure": "a measured one from the Crystallography Open Database", "before_relaxation": {"space_group": "P2_1/c", "cell": {"a": 5.405, "b": 5.593, "c": 9.448, "beta": 124.71}, "sites": [["Na", "2a", 0, 0, 0], ["Na", "4e", 0.2344, 0.052, 0.7482], ["Al", "2d", 0.5, 0, 0.5], ["F", "4e", 0.1785, 0.1765, 0.453], ["F", "4e", 0.2715, 0.7285, 0.4362], ["F", "4e", 0.3848, 0.0436, 0.2818]]}}, "values": {"volume_Å3_per_atom": 11.75, "density_g_per_cm3": 2.97, "formation_energy_eV_per_atom": -3.278, "band_gap_eV": 6.85, "least_direct_gap_eV": 6.92, "magnetic_order": "none"}, "measured": ["Measured at an unlisted temperature: a = 5.405 Å, b = 5.593 Å, c = 9.448 Å and β = 124.71° (Ross et al., Journal of Solid State Chemistry, 2003; COD 9012281). The relaxed volume is 0.1% larger. In the measured cell, the relaxed fractional coordinates put every atom within 0.06 Å of its measured place."], "notes_on_the_results": {"notes": ["Relaxed Na₃AlF₆: space group P2_1/c, 20 atoms in the primitive cell, 11.75 Å³ per atom, 2.97 g/cm³", "Neighbours: Na1 has 6 F (2 at 2.22, 2 at 2.27 and 2 at 2.28 Å) [NaF₆ octahedron, angles 85 to 95°]. Na2 has 8 F at 2.28 to 2.85 Å [1 more F at 3.26 Å]. Al has 6 F (2 at 1.82 and 4 at 1.83 Å) [AlF₆ octahedron]. F1 has 1 Al at 1.82 Å and 4 Na at 2.22 to 2.72 Å. F2 has 1 Al at 1.83 Å and 4 Na (3 at 2.28 to 2.52 and 1 at 2.85 Å). F3 has 1 Al at 1.83 Å and 3 Na (1 at 2.27, 1 at 2.28 and 1 at 2.33 Å). The shortest Na–Na distance is 3.14 Å and Na–Al 3.17 Å.", "Formation energy: −3.278 eV per atom, from bcc Na (space group Im-3m), fcc Al (space group Fm-3m) and F₂ molecules.", "Magnetism: no moments survive from a start with parallel spins.", "Band gap (vdW-DF3-opt2): 6.85 eV, indirect, from the zone-boundary point k = (0.5, 0, 0) to Γ. The least direct gap is 6.92 eV, at Γ. Here k is in the reciprocal axes of the conventional cell."]}, "run_times": {"this_calculation": ["VASP, vdW-DF3-opt2 single point, 2 runs (20 atoms): 33 s (24 k-points, spin-polarised, light settings) and 86 s (96 k-points) on 32 vCPUs (AMD EPYC).", "The learned potential PET-OMat, finite-difference Hessian to precondition DFT's relaxation (20 atoms): 10 s on 4 vCPUs (AMD EPYC).", "VASP, vdW-DF3-opt2 relaxation (20 atoms, 24 k-points, 3 steps): 96 s on 32 vCPUs (Intel Xeon).", "VASP, vdW-DF3-opt2 single point with band energies (20 atoms, 36 k-points, bands at 126 k-points): 2.1 min on 32 vCPUs (Intel Xeon).", "Together these used 3.1 vCPU-hours."]}}